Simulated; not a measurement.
{"formula": "TiWNi14", "space_group": "P4/mmm", "property": "Bader charges", "method": {"name": "r²SCAN, with Bader's analysis of the density", "program": "our DFT code", "known_error": "In our tests on over 100 crystals, our DFT code's and VASP's mean charges of an element differed by 0.01 e in the median, and by about 0.3 e at most, in perchlorates, where our DFT code's match a calculation with all the electrons."}, "notes": ["Sites are numbered by element in the order of the structure's list, and are given only where an element's atoms differ by 0.05 e or more.", "A Bader charge is not an oxidation state: in a salt it's usually smaller, and in an alloy it also counts how the atoms share the space.", "Our own script averages the atoms' charges, and gives any maximum of the density on a bond between two like atoms of a non-metal or metalloid to those atoms.", "Electrons between the atoms, as in an electride, count as an atom's unless the density has a maximum there.", "The values leave out spin–orbit coupling.", "The remaining notes are on the crystal's structure and ground state.", "r²SCAN can give a metal moments that are too large, or that the real one lacks, and can choose the wrong order."], "values": {"mean_charges_e": {"Ti": 1.47, "W": 0.82, "Ni": -0.16}, "charges_of_unlike_sites_e": {"Ni1": -0.02, "Ni2": 0.04, "Ni3": -0.02, "Ni4": -0.35, "Ni5": -0.19}, "mean_basin_volumes_Å3": {"Ti": 8.7, "W": 13.2, "Ni": 11.0}}, "structure": {"cell": {"a": 5.009, "c": 7.024}, "sites": [["Ti", "1a", 0, 0, 0], ["W", "1c", 0.5, 0.5, 0], ["Ni", "1b", 0, 0, 0.5], ["Ni", "1d", 0.5, 0.5, 0.5], ["Ni", "2e", 0, 0.5, 0.5], ["Ni", "2f", 0, 0.5, 0], ["Ni", "8r", 0.2504, 0.2504, 0.2548]], "relaxed_in": "r²SCAN", "starting_structure": "a calculated one from the Alexandria database"}, "ground_state": {"method": "r²SCAN", "program": "our DFT code", "energy_above_hull_meV_per_atom": 34, "magnetic_order": "ferromagnetic"}, "run_times": {"this_property": ["Our DFT code, r²SCAN single point with Bader charges (16 atoms, 1,176 k-points, spin-polarised): 66 s on 16 vCPUs (AMD EPYC)."]}}